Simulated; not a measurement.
{"formula": "Ba2AuBi3", "space_group": "Pmm2", "property": "orbital make-up of the electronic states", "method": {"name": "r²SCAN+rVV10, with Löwdin's projections of the states", "program": "our DFT code", "known_error": "In our tests on 61 crystals, our DFT code and VASP agreed within 0.05 eV on a centre and 1 point on a share nine times in ten, but another choice of orbitals often changes a share by 10 to 60% of itself, and typically moves a centre by 0.1 eV, or by 0.3 for an early metal's d and 0.7 for a metal's p."}, "notes": ["Our DFT code projects the states on free atoms' orbitals, made orthogonal by Löwdin's method, and our own script averages over energy, so counts and shares are approximate.", "A shell's centre is the mean energy of the middle 80% of its filled states, over all its element's atoms, and its marks are the means around their 10% and 90% points. Its count includes its share of the bonds, so a formally empty shell has one too.", "Energies are from the Fermi level, and states are counted down to −12 eV, or −17 for Ba 5p, Bi 6s and Bi 6p. A shell may have gaps between its marks, so its centre is a mean and needn't be a level. Weight in a distant band can pull a mark far out, and the centre too.", "Densities of states are of both spins, and are converged to about 5%, except beside narrow peaks and in dips. Those at the Fermi level are averaged over about 0.1 eV, so beside a steep edge they take in its tail.", "The rest of the states lies in shells that aren't named, such as most elements' outer s, or in no orbital, as between the atoms. Most metals' empty p shells aren't projected on, so their neighbours' counts and shares take in part of that weight.", "The empty d shell of Ba is projected on for the shares, and not for the counts.", "The d shell of Ba is wide enough to take in part of the neighbours' states, so its weight at the Fermi level can be too high.", "These states are calculated without spin–orbit coupling, which would split Au 5d, Ba 5p and Bi 6p."], "values": {"filled_shells": {"Ba 5p": {"electrons_per_atom": 6.0, "centre_eV": -14.22, "lower_mark_eV": -14.4, "upper_mark_eV": -13.9}, "Au 5d": {"electrons_per_atom": 9.8, "centre_eV": -4.67, "lower_mark_eV": -5.3, "upper_mark_eV": -3.7}, "Bi 6s": {"electrons_per_atom": 1.9, "centre_eV": -10.95, "lower_mark_eV": -12.2, "upper_mark_eV": -6.8}, "Bi 6p": {"electrons_per_atom": 3.9, "centre_eV": -2.41, "lower_mark_eV": -5.8, "upper_mark_eV": -0.8}}, "states_at_the_fermi_level_per_eV_per_atom": 0.38, "mean_states_per_eV_per_atom_in_ranges_from_the_fermi_level": {"−1.5 to 0 eV": 0.55, "−0.3 to 0 eV": 0.32, "0 to 0.3 eV": 0.48, "0 to 1.5 eV": 0.49}, "shares_at_the_fermi_level_percent": {"Bi 6p": 57, "Ba 5d": 24, "Bi 6s": 5, "Au 5d": 3, "the rest": 11}, "states_at_the_fermi_level_per_eV_per_atom_of_its_element": {"Ba 5d": 0.27, "Au 5d": 0.058, "Bi 6s": 0.042, "Bi 6p": 0.44}}, "structure": {"cell": {"a": 4.78, "b": 4.962, "c": 9.15}, "sites": [["Ba", "1a", 0, 0, 0], ["Ba", "1b", 0, 0.5, 0.4922], ["Au", "1c", 0.5, 0, 0.3209], ["Bi", "1c", 0.5, 0, 0.6269], ["Bi", "1d", 0.5, 0.5, 0.1826], ["Bi", "1d", 0.5, 0.5, 0.8361]], "relaxed_in": "r²SCAN+rVV10", "starting_structure": "a calculated one from the Alexandria database"}, "ground_state": {"method": "r²SCAN+rVV10", "program": "our DFT code", "energy_above_hull_meV_per_atom": 98, "magnetic_order": "none"}, "notes_on_the_results": {"notes": ["Within 1.5 eV of the Fermi level the density of states, per eV and atom and averaged over about 0.1 eV, is highest (1.14) at −1.00 eV. It stays above half of that from −1.98 to −0.78 eV, which reaches beyond those 1.5 eV. Within 1.5 eV of the Fermi level it is lowest (0.19) at −0.40 eV."]}, "run_times": {"this_property": ["Our DFT code, r²SCAN+rVV10 single point with density of states, 2 runs (6 atoms, 224 k-points, 1,274-point k-mesh for the density of states): 38 to 39 s each on 16 vCPUs (AMD EPYC).", "Of these, the runs added for the analysis of the shells (methods run: r²SCAN+rVV10) used 10 vCPU-minutes.", "Of these, the runs added for the analysis of the Fermi level (methods run: r²SCAN+rVV10) used 10 vCPU-minutes.", "A calculation may also rest on runs that weren't added for it."]}}